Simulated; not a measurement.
{"material": "amorphous La₀.₉Ti₀.₁O₁.₅₅ on 4H-SiC", "family": "amorphous insulators on GaN and silicon carbide", "design": {"channel": "4H-SiC", "host": "La", "guest": "Ti", "share": 0.1, "nitrogen": 0}, "what": "one periodic stack of amorphous La₀.₉Ti₀.₁O₁.₅₅ and 4H-SiC(0001), with two interfaces", "formula": "La30Ti3C120H24O63Si120", "method": "Quenched from the melt with the learned potential PET-MAD, and partly relaxed in r²SCAN with the channel's inner planes held. The barriers use this stack's line-up, HSE06 edges for the channel, and dielectric-dependent PBE0 edges for the vibrating glass. The channel is two mirrored halves, whose backs are capped with hydrogen and face each other across a gap.", "check_against_measurements": {"summary": "Barriers for holes were compared with 18 photoemission values from three groups, mostly of simple oxides on GaN. A change of insulator within one group's values was 0.63 eV off, against 1.03 eV for predicting no change, but among the metal oxides alone it was hardly better than predicting no change. Barriers for electrons failed the same check (1.6 eV off, no better than no change), and oxynitrides, the interface's own dipole and the other properties are unchecked.", "properties": {"barrier for holes": {"bar": "missed, with an error in a change of 0.63 eV, where 0.5 was allowed and predicting no change gives 1.03", "least_change_taken_as_resolved": "0.65 eV"}}, "failed": {"barrier for electrons": "an error in a change of 1.63 eV, against a bar of 0.50 and 1.60 for predicting no change"}}, "known_limit": "Against 12 measured cases on GaN and SiC, ten of this method's conduction edges were within about 0.8 eV, as often high as low. MgO's was about 3 eV too low, and that of an oxide of Al and Ti 1.5 eV too high. So a change in the barrier for electrons between insulators was no better than predicting none.", "caveats": ["By our own rule, a cell is partly crystallised if its cations' strongest Bragg peak is over half a perfect crystal's. Glassy ones have 0.15 to 0.4 of it, and some lie between.", "The hybrid's gaps of these glasses can miss those of real films by about 2 eV either way. Silica's is 9.9 eV against a measured 8.9 (Afanas'ev and Stesmans, 2000), and MgO's barriers on GaN are 2.3 eV for holes and 0.1 for electrons, against a measured 1.2 and 2.8 (Supardan and colleagues, 2019)."], "quench_ps": 13.8, "partly_crystallised": false, "strongest_bragg_peak_of_the_cations": 0.312, "barriers_ev": {"electrons": -0.497, "holes": 2.475}, "r2scan_gap_at_one_k_point_ev": 2.007, "largest_force_left_ev_angstrom": 0.678, "structure_from_learned_potential": {"lattice_angstrom": [[9.228, 5.328, 0.0], [-9.228, 5.328, 0.0], [0.0, 0.0, 46.151]], "sites_fractional": [["Si", 0.0078, 0.4999, 0.5932], ["Si", 0.175, 0.8311, 0.593], ["Si", 0.9973, 0.9987, 0.5935], ["Si", 0.1597, 0.3243, 0.5932], ["Si", 0.3349, 0.6653, 0.5947], ["Si", 0.3232, 0.1576, 0.5932], ["Si", 0.4924, 0.491, 0.5958], ["Si", 0.666, 0.8415, 0.596], ["Si", 0.5018, 0.0079, 0.5939], ["Si", 0.6712, 0.3367, 0.594], ["Si", 0.8448, 0.6672, 0.5957], ["Si", 0.8318, 0.1722, 0.5932], ["C", 0.171, 0.6651, 0.5794], ["C", 0.3345, 0.9997, 0.5791], ["C", 0.1625, 0.1625, 0.579], ["C", 0.331, 0.4962, 0.5811], ["C", 0.4996, 0.8359, 0.5812], ["C", 0.4976, 0.3292, 0.5814], ["C", 0.668, 0.6667, 0.5847], ["C", 0.8316, 0.0019, 0.5806], ["C", 0.6667, 0.1701, 0.5794], ["C", 0.8384, 0.5014, 0.5804], ["C", 0.0046, 0.8337, 0.5808], ["C", 0.9998, 0.3323, 0.5791], ["Si", 0.1676, 0.6663, 0.539], ["Si", 0.3337, 1.0, 0.5389], ["Si", 0.1658, 0.1659, 0.5388], ["Si", 0.3329, 0.4993, 0.5397], ["Si", 0.4999, 0.8339, 0.5398], ["Si", 0.4994, 0.3326, 0.5398], ["Si", 0.6669, 0.6667, 0.5408], ["Si", 0.8327, 0.0002, 0.5395], ["Si", 0.6664, 0.1673, 0.539], ["Si", 0.8343, 0.5004, 0.5395], ["Si", 0.0007, 0.8332, 0.5396], ["Si", 0.9999, 0.3331, 0.5388], ["C", 0.1667, 0.5, 0.5257], ["C", 0.3333, 0.8333, 0.5257], ["C", 0.1667, 1.0, 0.5257], ["C", 0.3333, 0.3333, 0.5257], ["C", 0.5, 0.6667, 0.5257], ["C", 0.5, 0.1667, 0.5257], ["C", 0.6667, 0.5, 0.5257], ["C", 0.8333, 0.8333, 0.5257], ["C", 0.6667, 1.0, 0.5257], ["C", 0.8333, 0.3333, 0.5257], ["C", 0.0, 0.6667, 0.5257], ["C", 0.0, 0.1667, 0.5257], ["Si", 0.1667, 0.5, 0.4847], ["Si", 0.3333, 0.8333, 0.4847], ["Si", 0.1667, 1.0, 0.4847], ["Si", 0.3333, 0.3333, 0.4847], ["Si", 0.5, 0.6667, 0.4847], ["Si", 0.5, 0.1667, 0.4847], ["Si", 0.6667, 0.5, 0.4847], ["Si", 0.8333, 0.8333, 0.4847], ["Si", 0.6667, 1.0, 0.4847], ["Si", 0.8333, 0.3333, 0.4847], ["Si", 0.0, 0.6667, 0.4847], ["Si", 0.0, 0.1667, 0.4847], ["C", 0.1667, 0.6667, 0.471], ["C", 0.3333, 0.0, 0.471], ["C", 0.1667, 0.1667, 0.471], ["C", 0.3333, 0.5, 0.471], ["C", 0.5, 0.8333, 0.471], ["C", 0.5, 0.3333, 0.471], ["C", 0.6667, 0.6667, 0.471], ["C", 0.8333, 0.0, 0.471], ["C", 0.6667, 0.1667, 0.471], ["C", 0.8333, 0.5, 0.471], ["C", 0.0, 0.8333, 0.471], ["C", 0.0, 0.3333, 0.471], ["Si", 0.1667, 0.6667, 0.4301], ["Si", 0.3333, 0.0, 0.4301], ["Si", 0.1667, 0.1667, 0.4301], ["Si", 0.3333, 0.5, 0.4301], ["Si", 0.5, 0.8333, 0.4301], ["Si", 0.5, 0.3333, 0.4301], ["Si", 0.6667, 0.6667, 0.4301], ["Si", 0.8333, 0.0, 0.4301], ["Si", 0.6667, 0.1667, 0.4301], ["Si", 0.8333, 0.5, 0.4301], ["Si", 0.0, 0.8333, 0.4301], ["Si", 0.0, 0.3333, 0.4301], ["C", 1.0, 0.5, 0.4166], ["C", 0.1667, 0.8333, 0.4166], ["C", 0.0, 0.0, 0.4166], ["C", 0.1667, 0.3333, 0.4166], ["C", 0.3333, 0.6667, 0.4166], ["C", 0.3333, 0.1667, 0.4166], ["C", 0.5, 0.5, 0.4166], ["C", 0.6667, 0.8333, 0.4166], ["C", 0.5, 1.0, 0.4166], ["C", 0.6667, 0.3333, 0.4166], ["C", 0.8333, 0.6667, 0.4166], ["C", 0.8333, 0.1667, 0.4166], ["Si", 1.0, 0.5, 0.3756], ["Si", 0.1667, 0.8333, 0.3756], ["Si", 0.0, 0.0, 0.3756], ["Si", 0.1667, 0.3333, 0.3756], ["Si", 0.3333, 0.6667, 0.3756], ["Si", 0.3333, 0.1667, 0.3756], ["Si", 0.5, 0.5, 0.3756], ["Si", 0.6667, 0.8333, 0.3756], ["Si", 0.5, 1.0, 0.3756], ["Si", 0.6667, 0.3333, 0.3756], ["Si", 0.8333, 0.6667, 0.3756], ["Si", 0.8333, 0.1667, 0.3756], ["C", 0.1667, 0.6667, 0.3619], ["C", 0.3333, 0.0, 0.3619], ["C", 0.1667, 0.1667, 0.3619], ["C", 0.3333, 0.5, 0.3619], ["C", 0.5, 0.8333, 0.3619], ["C", 0.5, 0.3333, 0.3619], ["C", 0.6667, 0.6667, 0.3619], ["C", 0.8333, 0.0, 0.3619], ["C", 0.6667, 0.1667, 0.3619], ["C", 0.8333, 0.5, 0.3619], ["C", 0.0, 0.8333, 0.3619], ["C", 0.0, 0.3333, 0.3619], ["H", 0.1667, 0.6667, 0.3387], ["H", 0.3333, 0.0, 0.3387], ["H", 0.1667, 0.1667, 0.3387], ["H", 0.3333, 0.5, 0.3387], ["H", 0.5, 0.8333, 0.3387], ["H", 0.5, 0.3333, 0.3387], ["H", 0.6667, 0.6667, 0.3387], ["H", 0.8333, 0.0, 0.3387], ["H", 0.6667, 0.1667, 0.3387], ["H", 0.8333, 0.5, 0.3387], ["H", 0.0, 0.8333, 0.3387], ["H", 0.0, 0.3333, 0.3387], ["Si", 0.0033, 0.5076, 0.9975], ["Si", 0.167, 0.8387, 0.9982], ["Si", 0.9982, 0.0022, 0.9996], ["Si", 0.1703, 0.3345, 0.9996], ["Si", 0.3354, 0.6697, 0.9991], ["Si", 0.339, 0.1713, 0.0013], ["Si", 0.4996, 0.4981, 0.0011], ["Si", 0.6674, 0.8403, 0.0007], ["Si", 0.5038, 0.0049, 0.0005], ["Si", 0.67, 0.3352, 0.0006], ["Si", 0.8298, 0.6697, 0.0], ["Si", 0.8388, 0.1767, 0.0005], ["C", 0.1687, 0.672, 0.0122], ["C", 0.3341, 0.0021, 0.0133], ["C", 0.1683, 0.1674, 0.0133], ["C", 0.3349, 0.5022, 0.0133], ["C", 0.4997, 0.8358, 0.0138], ["C", 0.5041, 0.3359, 0.0147], ["C", 0.6641, 0.6694, 0.0136], ["C", 0.8348, 0.0056, 0.0138], ["C", 0.6697, 0.1706, 0.0142], ["C", 0.8358, 0.5039, 0.0126], ["C", 0.9995, 0.8355, 0.0129], ["C", 0.0064, 0.3421, 0.013], ["Si", 0.1668, 0.6675, 0.0537], ["Si", 0.333, 0.9998, 0.0544], ["Si", 0.1666, 0.1665, 0.0544], ["Si", 0.3334, 0.5005, 0.0544], ["Si", 0.4996, 0.8335, 0.0546], ["Si", 0.5008, 0.3336, 0.0552], ["Si", 0.666, 0.6671, 0.0546], ["Si", 0.8337, 0.0011, 0.0546], ["Si", 0.6671, 0.1673, 0.0548], ["Si", 0.8343, 0.5007, 0.0541], ["Si", 0.0002, 0.8337, 0.0541], ["Si", 0.0015, 0.3355, 0.0541], ["C", 0.1667, 0.5, 0.0681], ["C", 0.3333, 0.8333, 0.0681], ["C", 0.1667, 1.0, 0.0681], ["C", 0.3333, 0.3333, 0.0681], ["C", 0.5, 0.6667, 0.0681], ["C", 0.5, 0.1667, 0.0681], ["C", 0.6667, 0.5, 0.0681], ["C", 0.8333, 0.8333, 0.0681], ["C", 0.6667, 1.0, 0.0681], ["C", 0.8333, 0.3333, 0.0681], ["C", 0.0, 0.6667, 0.0681], ["C", 0.0, 0.1667, 0.0681], ["Si", 0.1667, 0.5, 0.1091], ["Si", 0.3333, 0.8333, 0.1091], ["Si", 0.1667, 1.0, 0.1091], ["Si", 0.3333, 0.3333, 0.1091], ["Si", 0.5, 0.6667, 0.1091], ["Si", 0.5, 0.1667, 0.1091], ["Si", 0.6667, 0.5, 0.1091], ["Si", 0.8333, 0.8333, 0.1091], ["Si", 0.6667, 1.0, 0.1091], ["Si", 0.8333, 0.3333, 0.1091], ["Si", 0.0, 0.6667, 0.1091], ["Si", 0.0, 0.1667, 0.1091], ["C", 0.1667, 0.6667, 0.1228], ["C", 0.3333, 0.0, 0.1228], ["C", 0.1667, 0.1667, 0.1228], ["C", 0.3333, 0.5, 0.1228], ["C", 0.5, 0.8333, 0.1228], ["C", 0.5, 0.3333, 0.1228], ["C", 0.6667, 0.6667, 0.1228], ["C", 0.8333, 0.0, 0.1228], ["C", 0.6667, 0.1667, 0.1228], ["C", 0.8333, 0.5, 0.1228], ["C", 0.0, 0.8333, 0.1228], ["C", 0.0, 0.3333, 0.1228], ["Si", 0.1667, 0.6667, 0.1637], ["Si", 0.3333, 0.0, 0.1637], ["Si", 0.1667, 0.1667, 0.1637], ["Si", 0.3333, 0.5, 0.1637], ["Si", 0.5, 0.8333, 0.1637], ["Si", 0.5, 0.3333, 0.1637], ["Si", 0.6667, 0.6667, 0.1637], ["Si", 0.8333, 0.0, 0.1637], ["Si", 0.6667, 0.1667, 0.1637], ["Si", 0.8333, 0.5, 0.1637], ["Si", 0.0, 0.8333, 0.1637], ["Si", 0.0, 0.3333, 0.1637], ["C", 1.0, 0.5, 0.1772], ["C", 0.1667, 0.8333, 0.1772], ["C", 0.0, 0.0, 0.1772], ["C", 0.1667, 0.3333, 0.1772], ["C", 0.3333, 0.6667, 0.1772], ["C", 0.3333, 0.1667, 0.1772], ["C", 0.5, 0.5, 0.1772], ["C", 0.6667, 0.8333, 0.1772], ["C", 0.5, 1.0, 0.1772], ["C", 0.6667, 0.3333, 0.1772], ["C", 0.8333, 0.6667, 0.1772], ["C", 0.8333, 0.1667, 0.1772], ["Si", 1.0, 0.5, 0.2182], ["Si", 0.1667, 0.8333, 0.2182], ["Si", 0.0, 0.0, 0.2182], ["Si", 0.1667, 0.3333, 0.2182], ["Si", 0.3333, 0.6667, 0.2182], ["Si", 0.3333, 0.1667, 0.2182], ["Si", 0.5, 0.5, 0.2182], ["Si", 0.6667, 0.8333, 0.2182], ["Si", 0.5, 1.0, 0.2182], ["Si", 0.6667, 0.3333, 0.2182], ["Si", 0.8333, 0.6667, 0.2182], ["Si", 0.8333, 0.1667, 0.2182], ["C", 0.1667, 0.6667, 0.2319], ["C", 0.3333, 0.0, 0.2319], ["C", 0.1667, 0.1667, 0.2319], ["C", 0.3333, 0.5, 0.2319], ["C", 0.5, 0.8333, 0.2319], ["C", 0.5, 0.3333, 0.2319], ["C", 0.6667, 0.6667, 0.2319], ["C", 0.8333, 0.0, 0.2319], ["C", 0.6667, 0.1667, 0.2319], ["C", 0.8333, 0.5, 0.2319], ["C", 0.0, 0.8333, 0.2319], ["C", 0.0, 0.3333, 0.2319], ["H", 0.1667, 0.6667, 0.2551], ["H", 0.3333, 0.0, 0.2551], ["H", 0.1667, 0.1667, 0.2551], ["H", 0.3333, 0.5, 0.2551], ["H", 0.5, 0.8333, 0.2551], ["H", 0.5, 0.3333, 0.2551], ["H", 0.6667, 0.6667, 0.2551], ["H", 0.8333, 0.0, 0.2551], ["H", 0.6667, 0.1667, 0.2551], ["H", 0.8333, 0.5, 0.2551], ["H", 0.0, 0.8333, 0.2551], ["H", 0.0, 0.3333, 0.2551], ["La", 0.7745, 0.8616, 0.7283], ["O", 0.174, 0.8956, 0.9019], ["La", 0.5694, 0.6686, 0.9324], ["O", 0.36, 0.1879, 0.9656], ["O", 0.0267, 0.5002, 0.6283], ["O", 0.8069, 0.0709, 0.8529], ["La", 0.8162, 0.0823, 0.7959], ["O", 0.9523, 0.0566, 0.7538], ["O", 0.7912, 0.2444, 0.762], ["O", 0.0638, 0.2443, 0.8069], ["O", 0.6603, 0.47, 0.6863], ["O", 0.3511, 0.0211, 0.6892], ["O", 0.9431, 0.6166, 0.7983], ["O", 0.4806, 0.9576, 0.8488], ["O", 0.7864, 0.8514, 0.8086], ["La", 0.6741, 0.6686, 0.6564], ["O", 0.6351, 0.4956, 0.9163], ["O", 0.6859, 0.6272, 0.7541], ["O", 0.2701, 0.3384, 0.751], ["O", 0.2943, 0.1324, 0.628], ["La", 0.7331, 0.437, 0.7714], ["O", 0.4956, 0.4777, 0.9649], ["O", 0.5012, 0.2476, 0.7442], ["O", 0.9931, 0.0044, 0.9641], ["O", 0.4778, 0.6344, 0.6895], ["La", 0.8087, 0.8202, 0.8612], ["O", 0.8738, 0.8725, 0.6841], ["La", 0.9274, 0.686, 0.9258], ["O", 0.6241, 0.906, 0.7641], ["O", 0.0116, 0.3282, 0.6917], ["La", 0.4875, 0.4646, 0.7209], ["O", 0.3651, 0.6636, 0.9075], ["O", 0.1823, 0.7439, 0.8376], ["O", 0.0565, 0.2012, 0.9084], ["O", 0.8116, 0.6693, 0.965], ["O", 0.6638, 0.3311, 0.9645], ["La", 0.9517, 0.5261, 0.8455], ["Ti", 0.5305, 0.34, 0.9421], ["La", 0.8813, 0.4648, 0.6637], ["O", 0.3105, 0.8561, 0.7398], ["O", 0.5679, 0.4287, 0.8054], ["Ti", 0.6504, 0.0892, 0.8657], ["O", 0.6623, 0.8595, 0.632], ["O", 0.4745, 0.4718, 0.6317], ["O", 0.505, 0.0282, 0.6293], ["O", 0.0881, 0.686, 0.6869], ["O", 0.6674, 0.8498, 0.9652], ["O", 0.6681, 0.9914, 0.6979], ["La", 0.3684, 0.8764, 0.9313], ["O", 0.3082, 0.2759, 0.6917], ["O", 0.8255, 0.1875, 0.6282], ["La", 0.0798, 0.2306, 0.8578], ["O", 0.196, 0.8263, 0.6278], ["O", 0.0412, 0.8317, 0.7374], ["La", 0.4477, 0.8617, 0.6628], ["O", 0.8688, 0.6682, 0.6317], ["La", 0.1787, 0.0907, 0.9313], ["La", 0.8858, 0.0916, 0.6625], ["O", 0.0411, 0.961, 0.8418], ["La", 0.4754, 0.2418, 0.6593], ["Ti", 0.1273, 0.7298, 0.7247], ["La", 0.1434, 0.4571, 0.9313], ["La", 0.8193, 0.0464, 0.9315], ["La", 0.2558, 0.9831, 0.8556], ["O", 0.5605, 0.6335, 0.8528], ["La", 0.2576, 0.0932, 0.7293], ["O", 0.3385, 0.6669, 0.9634], ["O", 0.3148, 0.2477, 0.8499], ["La", 0.5683, 0.0527, 0.7358], ["O", 0.8486, 0.1963, 0.9657], ["O", 0.8485, 0.6207, 0.872], ["O", 0.6991, 0.2807, 0.8576], ["O", 0.3416, 0.6241, 0.8059], ["O", 0.3426, 0.6633, 0.6305], ["O", 0.8113, 0.8235, 0.9114], ["La", 0.2294, 0.7314, 0.7878], ["La", 0.5611, 0.4039, 0.8674], ["La", 0.9941, 0.8642, 0.7902], ["O", 0.1144, 0.4662, 0.8694], ["La", 0.1013, 0.9049, 0.6593], ["La", 0.5698, 0.6576, 0.7967], ["La", 0.2491, 0.4549, 0.6625], ["O", 0.5085, 0.0086, 0.9655], ["O", 0.2397, 0.0259, 0.789], ["O", 0.0827, 0.5704, 0.7472], ["O", 0.6167, 0.0236, 0.9025], ["O", 0.0085, 0.5207, 0.9614], ["O", 0.1807, 0.3303, 0.9642], ["La", 0.0433, 0.3193, 0.7411], ["O", 0.1399, 0.2998, 0.6282], ["O", 0.6837, 0.3505, 0.6295], ["La", 0.3054, 0.2656, 0.7975], ["O", 0.4328, 0.2254, 0.9102], ["La", 0.3524, 0.6734, 0.8581], ["O", 0.9864, 0.9928, 0.6289], ["O", 0.1669, 0.8486, 0.9622]]}, "structure_after_r2scan": {"lattice_angstrom": [[9.228, 5.328, 0.0], [-9.228, 5.328, 0.0], [0.0, 0.0, 46.151]], "sites_fractional": [["Si", 0.0057, 0.4984, 0.5931], ["Si", 0.1724, 0.8295, 0.5929], ["Si", 0.9959, 0.9977, 0.5938], ["Si", 0.1583, 0.3228, 0.5921], ["Si", 0.332, 0.663, 0.5938], ["Si", 0.3221, 0.1562, 0.5932], ["Si", 0.4883, 0.4877, 0.5954], ["Si", 0.6636, 0.8377, 0.5957], ["Si", 0.4994, 0.0048, 0.594], ["Si", 0.665, 0.3326, 0.5943], ["Si", 0.8402, 0.6646, 0.5959], ["Si", 0.8304, 0.1719, 0.5931], ["C", 0.1682, 0.6639, 0.5792], ["C", 0.3326, 0.9979, 0.5793], ["C", 0.1614, 0.1603, 0.5789], ["C", 0.329, 0.4949, 0.5804], ["C", 0.498, 0.8339, 0.5811], ["C", 0.4948, 0.3273, 0.5811], ["C", 0.6648, 0.6638, 0.5846], ["C", 0.8301, 0.0005, 0.5809], ["C", 0.6641, 0.1679, 0.5797], ["C", 0.8347, 0.4984, 0.5811], ["C", 0.0015, 0.8317, 0.5812], ["C", 0.9982, 0.3315, 0.5788], ["Si", 0.1671, 0.6661, 0.5389], ["Si", 0.3334, 0.9997, 0.539], ["Si", 0.1655, 0.1652, 0.5388], ["Si", 0.3325, 0.499, 0.5394], ["Si", 0.4997, 0.8337, 0.5397], ["Si", 0.4988, 0.3319, 0.5397], ["Si", 0.6664, 0.6661, 0.5407], ["Si", 0.8326, 0.0002, 0.5397], ["Si", 0.6659, 0.1669, 0.5392], ["Si", 0.8338, 0.4998, 0.5397], ["Si", 0.0004, 0.8329, 0.5397], ["Si", 0.9995, 0.333, 0.5387], ["C", 0.1667, 0.5, 0.5257], ["C", 0.3333, 0.8333, 0.5257], ["C", 0.1667, 1.0, 0.5257], ["C", 0.3333, 0.3333, 0.5257], ["C", 0.5, 0.6667, 0.5257], ["C", 0.5, 0.1667, 0.5257], ["C", 0.6667, 0.5, 0.5257], ["C", 0.8333, 0.8333, 0.5257], ["C", 0.6667, 1.0, 0.5257], ["C", 0.8333, 0.3333, 0.5257], ["C", 0.0, 0.6667, 0.5257], ["C", 0.0, 0.1667, 0.5257], ["Si", 0.1667, 0.5, 0.4847], ["Si", 0.3333, 0.8333, 0.4847], ["Si", 0.1667, 1.0, 0.4847], ["Si", 0.3333, 0.3333, 0.4847], ["Si", 0.5, 0.6667, 0.4847], ["Si", 0.5, 0.1667, 0.4847], ["Si", 0.6667, 0.5, 0.4847], ["Si", 0.8333, 0.8333, 0.4847], ["Si", 0.6667, 1.0, 0.4847], ["Si", 0.8333, 0.3333, 0.4847], ["Si", 0.0, 0.6667, 0.4847], ["Si", 0.0, 0.1667, 0.4847], ["C", 0.1667, 0.6667, 0.471], ["C", 0.3333, 0.0, 0.471], ["C", 0.1667, 0.1667, 0.471], ["C", 0.3333, 0.5, 0.471], ["C", 0.5, 0.8333, 0.471], ["C", 0.5, 0.3333, 0.471], ["C", 0.6667, 0.6667, 0.471], ["C", 0.8333, 0.0, 0.471], ["C", 0.6667, 0.1667, 0.471], ["C", 0.8333, 0.5, 0.471], ["C", 0.0, 0.8333, 0.471], ["C", 0.0, 0.3333, 0.471], ["Si", 0.1667, 0.6667, 0.4301], ["Si", 0.3333, 0.0, 0.4301], ["Si", 0.1667, 0.1667, 0.4301], ["Si", 0.3333, 0.5, 0.4301], ["Si", 0.5, 0.8333, 0.4301], ["Si", 0.5, 0.3333, 0.4301], ["Si", 0.6667, 0.6667, 0.4301], ["Si", 0.8333, 0.0, 0.4301], ["Si", 0.6667, 0.1667, 0.4301], ["Si", 0.8333, 0.5, 0.4301], ["Si", 0.0, 0.8333, 0.4301], ["Si", 0.0, 0.3333, 0.4301], ["C", 1.0, 0.5, 0.4166], ["C", 0.1667, 0.8333, 0.4166], ["C", 0.0, 0.0, 0.4166], ["C", 0.1667, 0.3333, 0.4166], ["C", 0.3333, 0.6667, 0.4166], ["C", 0.3333, 0.1667, 0.4166], ["C", 0.5, 0.5, 0.4166], ["C", 0.6667, 0.8333, 0.4166], ["C", 0.5, 1.0, 0.4166], ["C", 0.6667, 0.3333, 0.4166], ["C", 0.8333, 0.6667, 0.4166], ["C", 0.8333, 0.1667, 0.4166], ["Si", 1.0, 0.5, 0.3756], ["Si", 0.1667, 0.8333, 0.3756], ["Si", 0.0, 0.0, 0.3756], ["Si", 0.1667, 0.3333, 0.3756], ["Si", 0.3333, 0.6667, 0.3756], ["Si", 0.3333, 0.1667, 0.3756], ["Si", 0.5, 0.5, 0.3756], ["Si", 0.6667, 0.8333, 0.3756], ["Si", 0.5, 1.0, 0.3756], ["Si", 0.6667, 0.3333, 0.3756], ["Si", 0.8333, 0.6667, 0.3756], ["Si", 0.8333, 0.1667, 0.3756], ["C", 0.1667, 0.6667, 0.3619], ["C", 0.3333, 0.0, 0.3619], ["C", 0.1667, 0.1667, 0.3619], ["C", 0.3333, 0.5, 0.3619], ["C", 0.5, 0.8333, 0.3619], ["C", 0.5, 0.3333, 0.3619], ["C", 0.6667, 0.6667, 0.3619], ["C", 0.8333, 0.0, 0.3619], ["C", 0.6667, 0.1667, 0.3619], ["C", 0.8333, 0.5, 0.3619], ["C", 0.0, 0.8333, 0.3619], ["C", 0.0, 0.3333, 0.3619], ["H", 0.1667, 0.6667, 0.3387], ["H", 0.3333, 0.0, 0.3387], ["H", 0.1667, 0.1667, 0.3387], ["H", 0.3333, 0.5, 0.3387], ["H", 0.5, 0.8333, 0.3387], ["H", 0.5, 0.3333, 0.3387], ["H", 0.6667, 0.6667, 0.3387], ["H", 0.8333, 0.0, 0.3387], ["H", 0.6667, 0.1667, 0.3387], ["H", 0.8333, 0.5, 0.3387], ["H", 0.0, 0.8333, 0.3387], ["H", 0.0, 0.3333, 0.3387], ["Si", 0.0031, 0.5054, 0.9973], ["Si", 0.1671, 0.8371, 0.9981], ["Si", 0.9997, 0.0015, 0.0001], ["Si", 0.1694, 0.3323, 0.0], ["Si", 0.3352, 0.668, 0.9992], ["Si", 0.3381, 0.1701, 0.0015], ["Si", 0.4989, 0.4972, 0.0009], ["Si", 0.6674, 0.8387, 0.0006], ["Si", 0.5036, 0.004, 0.0006], ["Si", 0.669, 0.334, 0.0006], ["Si", 0.8303, 0.6684, 0.0002], ["Si", 0.8379, 0.1756, 0.0005], ["C", 0.1684, 0.6703, 0.012], ["C", 0.3341, 0.0011, 0.0133], ["C", 0.1684, 0.1666, 0.0138], ["C", 0.3346, 0.5009, 0.0133], ["C", 0.5, 0.8348, 0.0137], ["C", 0.5036, 0.3354, 0.0146], ["C", 0.6644, 0.6683, 0.0134], ["C", 0.835, 0.0046, 0.0135], ["C", 0.6691, 0.1697, 0.0142], ["C", 0.8357, 0.5025, 0.0124], ["C", 0.9998, 0.8342, 0.0129], ["C", 0.0056, 0.3404, 0.0131], ["Si", 0.1667, 0.6672, 0.0537], ["Si", 0.3329, 0.9995, 0.0544], ["Si", 0.1666, 0.1663, 0.0546], ["Si", 0.3334, 0.5003, 0.0544], ["Si", 0.4996, 0.8332, 0.0545], ["Si", 0.5007, 0.3336, 0.0551], ["Si", 0.6658, 0.6668, 0.0545], ["Si", 0.8335, 0.0008, 0.0545], ["Si", 0.667, 0.1672, 0.0548], ["Si", 0.8342, 0.5002, 0.054], ["Si", 0.0002, 0.8333, 0.0541], ["Si", 0.0014, 0.3353, 0.0541], ["C", 0.1667, 0.5, 0.0681], ["C", 0.3333, 0.8333, 0.0681], ["C", 0.1667, 1.0, 0.0681], ["C", 0.3333, 0.3333, 0.0681], ["C", 0.5, 0.6667, 0.0681], ["C", 0.5, 0.1667, 0.0681], ["C", 0.6667, 0.5, 0.0681], ["C", 0.8333, 0.8333, 0.0681], ["C", 0.6667, 1.0, 0.0681], ["C", 0.8333, 0.3333, 0.0681], ["C", 0.0, 0.6667, 0.0681], ["C", 0.0, 0.1667, 0.0681], ["Si", 0.1667, 0.5, 0.1091], ["Si", 0.3333, 0.8333, 0.1091], ["Si", 0.1667, 1.0, 0.1091], ["Si", 0.3333, 0.3333, 0.1091], ["Si", 0.5, 0.6667, 0.1091], ["Si", 0.5, 0.1667, 0.1091], ["Si", 0.6667, 0.5, 0.1091], ["Si", 0.8333, 0.8333, 0.1091], ["Si", 0.6667, 1.0, 0.1091], ["Si", 0.8333, 0.3333, 0.1091], ["Si", 0.0, 0.6667, 0.1091], ["Si", 0.0, 0.1667, 0.1091], ["C", 0.1667, 0.6667, 0.1228], ["C", 0.3333, 0.0, 0.1228], ["C", 0.1667, 0.1667, 0.1228], ["C", 0.3333, 0.5, 0.1228], ["C", 0.5, 0.8333, 0.1228], ["C", 0.5, 0.3333, 0.1228], ["C", 0.6667, 0.6667, 0.1228], ["C", 0.8333, 0.0, 0.1228], ["C", 0.6667, 0.1667, 0.1228], ["C", 0.8333, 0.5, 0.1228], ["C", 0.0, 0.8333, 0.1228], ["C", 0.0, 0.3333, 0.1228], ["Si", 0.1667, 0.6667, 0.1637], ["Si", 0.3333, 0.0, 0.1637], ["Si", 0.1667, 0.1667, 0.1637], ["Si", 0.3333, 0.5, 0.1637], ["Si", 0.5, 0.8333, 0.1637], ["Si", 0.5, 0.3333, 0.1637], ["Si", 0.6667, 0.6667, 0.1637], ["Si", 0.8333, 0.0, 0.1637], ["Si", 0.6667, 0.1667, 0.1637], ["Si", 0.8333, 0.5, 0.1637], ["Si", 0.0, 0.8333, 0.1637], ["Si", 0.0, 0.3333, 0.1637], ["C", 1.0, 0.5, 0.1772], ["C", 0.1667, 0.8333, 0.1772], ["C", 0.0, 0.0, 0.1772], ["C", 0.1667, 0.3333, 0.1772], ["C", 0.3333, 0.6667, 0.1772], ["C", 0.3333, 0.1667, 0.1772], ["C", 0.5, 0.5, 0.1772], ["C", 0.6667, 0.8333, 0.1772], ["C", 0.5, 1.0, 0.1772], ["C", 0.6667, 0.3333, 0.1772], ["C", 0.8333, 0.6667, 0.1772], ["C", 0.8333, 0.1667, 0.1772], ["Si", 1.0, 0.5, 0.2182], ["Si", 0.1667, 0.8333, 0.2182], ["Si", 0.0, 0.0, 0.2182], ["Si", 0.1667, 0.3333, 0.2182], ["Si", 0.3333, 0.6667, 0.2182], ["Si", 0.3333, 0.1667, 0.2182], ["Si", 0.5, 0.5, 0.2182], ["Si", 0.6667, 0.8333, 0.2182], ["Si", 0.5, 1.0, 0.2182], ["Si", 0.6667, 0.3333, 0.2182], ["Si", 0.8333, 0.6667, 0.2182], ["Si", 0.8333, 0.1667, 0.2182], ["C", 0.1667, 0.6667, 0.2319], ["C", 0.3333, 0.0, 0.2319], ["C", 0.1667, 0.1667, 0.2319], ["C", 0.3333, 0.5, 0.2319], ["C", 0.5, 0.8333, 0.2319], ["C", 0.5, 0.3333, 0.2319], ["C", 0.6667, 0.6667, 0.2319], ["C", 0.8333, 0.0, 0.2319], ["C", 0.6667, 0.1667, 0.2319], ["C", 0.8333, 0.5, 0.2319], ["C", 0.0, 0.8333, 0.2319], ["C", 0.0, 0.3333, 0.2319], ["H", 0.1667, 0.6667, 0.2551], ["H", 0.3333, 0.0, 0.2551], ["H", 0.1667, 0.1667, 0.2551], ["H", 0.3333, 0.5, 0.2551], ["H", 0.5, 0.8333, 0.2551], ["H", 0.5, 0.3333, 0.2551], ["H", 0.6667, 0.6667, 0.2551], ["H", 0.8333, 0.0, 0.2551], ["H", 0.6667, 0.1667, 0.2551], ["H", 0.8333, 0.5, 0.2551], ["H", 0.0, 0.8333, 0.2551], ["H", 0.0, 0.3333, 0.2551], ["La", 0.8088, 0.8209, 0.7322], ["O", 0.198, 0.8827, 0.901], ["La", 0.5841, 0.6691, 0.9314], ["O", 0.3567, 0.1851, 0.9657], ["O", 0.0262, 0.5, 0.6284], ["O", 0.8156, 0.0539, 0.8503], ["La", 0.8428, 0.0603, 0.7929], ["O", 0.9723, 0.057, 0.7474], ["O", 0.7523, 0.1816, 0.7614], ["O", 0.0603, 0.2726, 0.8081], ["O", 0.6325, 0.4572, 0.6879], ["O", 0.3304, 0.9954, 0.6942], ["O", 0.9246, 0.5354, 0.8002], ["O", 0.49, 0.9458, 0.8491], ["O", 0.833, 0.8302, 0.8067], ["La", 0.6547, 0.6514, 0.6566], ["O", 0.6372, 0.4898, 0.9162], ["O", 0.6699, 0.5874, 0.7552], ["O", 0.2481, 0.396, 0.7556], ["O", 0.2943, 0.1314, 0.6284], ["La", 0.7113, 0.3957, 0.7707], ["O", 0.4949, 0.4768, 0.9644], ["O", 0.4558, 0.2584, 0.7513], ["O", 0.9992, 0.0048, 0.9645], ["O", 0.4533, 0.6229, 0.6881], ["La", 0.8288, 0.8162, 0.8624], ["O", 0.8643, 0.8549, 0.6848], ["La", 0.9319, 0.6703, 0.9275], ["O", 0.6427, 0.8623, 0.7656], ["O", 0.9827, 0.3089, 0.6859], ["La", 0.4591, 0.4608, 0.7221], ["O", 0.3741, 0.654, 0.9069], ["O", 0.1842, 0.7245, 0.8282], ["O", 0.0648, 0.1901, 0.9073], ["O", 0.8134, 0.6664, 0.9649], ["O", 0.661, 0.3304, 0.9643], ["La", 0.941, 0.4874, 0.8478], ["Ti", 0.5255, 0.3364, 0.9424], ["La", 0.8677, 0.4467, 0.6617], ["O", 0.2718, 0.7584, 0.7486], ["O", 0.5766, 0.4205, 0.8098], ["Ti", 0.6623, 0.0715, 0.8656], ["O", 0.6593, 0.8525, 0.6318], ["O", 0.4646, 0.4645, 0.6312], ["O", 0.5008, 0.0211, 0.6297], ["O", 0.0781, 0.6696, 0.6887], ["O", 0.6686, 0.8476, 0.9648], ["O", 0.634, 0.9813, 0.6964], ["La", 0.3778, 0.8653, 0.9321], ["O", 0.2809, 0.2621, 0.6957], ["O", 0.8256, 0.1916, 0.6281], ["La", 0.0941, 0.2274, 0.8576], ["O", 0.1921, 0.8234, 0.628], ["O", 0.0266, 0.8002, 0.7419], ["La", 0.424, 0.8503, 0.6626], ["O", 0.8598, 0.6643, 0.6321], ["La", 0.1811, 0.0704, 0.9314], ["La", 0.851, 0.0624, 0.6611], ["O", 0.0649, 0.9513, 0.8451], ["La", 0.4598, 0.2317, 0.6617], ["Ti", 0.0999, 0.6887, 0.7275], ["La", 0.1534, 0.4536, 0.9316], ["La", 0.8336, 0.0456, 0.9334], ["La", 0.2839, 0.9895, 0.8567], ["O", 0.5789, 0.6397, 0.8564], ["La", 0.2326, 0.0788, 0.7319], ["O", 0.3378, 0.6631, 0.9633], ["O", 0.3214, 0.2408, 0.8488], ["La", 0.5406, 0.9762, 0.7393], ["O", 0.8474, 0.1957, 0.9656], ["O", 0.8522, 0.6055, 0.8719], ["O", 0.7009, 0.2614, 0.8609], ["O", 0.353, 0.56, 0.813], ["O", 0.3368, 0.6578, 0.6296], ["O", 0.834, 0.8239, 0.912], ["La", 0.1739, 0.5612, 0.7859], ["La", 0.5656, 0.4002, 0.8669], ["La", 0.0447, 0.8177, 0.7983], ["O", 0.1219, 0.4587, 0.8714], ["La", 0.0843, 0.8876, 0.6592], ["La", 0.5958, 0.6505, 0.799], ["La", 0.2301, 0.4502, 0.6604], ["O", 0.5094, 0.0093, 0.9655], ["O", 0.2203, 0.0426, 0.7848], ["O", 0.0042, 0.5063, 0.7431], ["O", 0.6301, 0.9997, 0.9018], ["O", 0.0109, 0.5174, 0.9608], ["O", 0.1777, 0.3247, 0.9646], ["La", 0.0078, 0.2847, 0.7328], ["O", 0.1388, 0.2971, 0.6269], ["O", 0.6661, 0.3419, 0.6301], ["La", 0.3139, 0.2873, 0.7956], ["O", 0.425, 0.223, 0.9097], ["La", 0.3613, 0.6704, 0.8577], ["O", 0.9839, 0.9898, 0.6294], ["O", 0.1676, 0.8458, 0.962]]}, "definitions": "The barrier for holes is the channel's valence edge less the insulator's, and that for electrons is the insulator's conduction edge less the channel's. By our own rule, the glass's valence edge passes over one filled level for every 20 anions, which in oxides usually puts it 0.2 to 0.7 eV under the highest, and with nitrogen can put it further. Its conduction edge passes over up to as many empty levels that are spread over fewer than ten atoms.", "run_times": ["r²SCAN and HSE06 on the channel's crystal (8 atoms): 8 s on 16 vCPUs (Intel Xeon).", "melt, quench and vibrations of the glass with PET-MAD, 6 runs (92 atoms): 1,781 to 1,910 s each on 4 vCPUs (AMD EPYC).", "r²SCAN relaxation of the glass in the DFT code, 6 runs (92 atoms): 167 to 620 s each on 16 vCPUs (AMD EPYC).", "levels of the glass in the DFT code, once with HSE06 and twice with dielectric-dependent PBE0, 6 runs (92 atoms): 241 to 458 s each on 16 vCPUs (AMD EPYC, Intel Xeon).", "melt and quench of the insulator on the channel with PET-MAD, 10 runs (264 atoms): 790 to 2,253 s each on 16 vCPUs (AMD EPYC, Intel Xeon).", "r²SCAN relaxation of the stack in the DFT code, 10 runs (360 atoms): 262 to 537 s each on 16 vCPUs (Intel Xeon)."]}